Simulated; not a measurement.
{"step": "cyclo[C(CH2)CHCHCHCH]* → cyclo[C(CH2)CCHCHCH]* + H*", "face": "PtSi(011)", "about": "Part of a network of reactions for the thermal atomic layer deposition of PtSi on itself. The slab was cut from the crystal at rev-vdW-DF2's lattice (a = 5.657, b = 3.626, c = 5.967 Å), and is 8.2 Å thick, with its lowest 50% of atoms held and Si outermost. In rev-vdW-DF2 it had the lowest surface energy of 37 endings of 9 low-index faces that aren't polar, each in its smallest cell, at chemical potentials midway between those of the film's equilibria with its two neighbouring solids. In rev-vdW-DF2's tests of this slab with Cl, CO and an adatom, a finer k-mesh than the energies' moved an energy of adsorption by up to 0.02 eV (1.4%), and more held layers by 0.11 eV (9.7%), where the percentages are of those energies' mean size.", "method": "Plane-wave PAW DFT in our DFT code. rev-vdW-DF2 made the structures and vibrations, from starts that learned potentials proposed, and r²SCAN+rVV10, optB88-vdW and RPBE are single points on those structures. optB88-vdW is close kin to rev-vdW-DF2, so their agreement shows little, and RPBE has no dispersion, so it binds large fragments too weakly. A star marks what is adsorbed. Each fragment is alone in its cell on a clean face, where a film that grows is crowded and rough. Energies are electronic, with no zero-point energy unless they say so. The slab is Pt48Si48, with its lowest 48 atoms held, in a cell of 1.58 nm² by 25 Å, with a dipole correction. Its k-mesh is 2×2 shifted for structures and 2×2 shifted for energies, which are extrapolated from a Gaussian smearing of 0.2 eV. Each energy had a search for lower electronic states. rev-vdW-DF2's also tested for a magnet, and the other methods have spin only where it found one. Wavenumbers are with the slab held still, so by the reduced mass the stretch of a bond to one of its atoms is too low, by up to about half where that atom is much the lighter. Reactants and products are each at their lowest found, and apart, from runs that aren't among those timed here. Free molecules and solids were relaxed in rev-vdW-DF2 too, in cells and meshes of their own, and each method has one cutoff for them and the slab. Atoms count as bonded within 1.22 times the sum of their covalent radii plus 0.1 Å, and hollows of different stacking aren't told apart.", "search": "The learned potential PET-MAD began 18 scans and 40 guesses with the bonds half made, and refined the lowest, which it also tried at 24 other places. Another learned potential climbed from 32 copies of the lowest tops. DFT tried 2 of the lowest paths, and a lower one may exist. Moves between sites and conformers are taken to be faster than the step. One calculator jumped between all these structures, which is the likely cause of any warning on its trajectory's energy.", "known_errors": ["Against 15 barriers of small molecules on Ru, Rh, Ir and NiAl, derived from measurements (three are those of functionals that match molecular beams, one of them RPBE), the mean absolute error was 0.41 eV (46% of the mean size) in rev-vdW-DF2, 0.50 (55%) in r²SCAN+rVV10, 0.35 (39%) in optB88-vdW and 0.16 (18%) in RPBE. On average rev-vdW-DF2 put the 7 from the gas 0.56 eV (77%) too low, the 5 splittings on the surface 0.29 eV (31%) too low and the 3 recombinations 0.28 eV (22%) too high. In rev-vdW-DF2, 29 differences between them of over 0.2 eV (0.87 on average) were 58% off, and 86% had the right sign. So rev-vdW-DF2 missed our pass mark (0.2 eV and 25%, with differences under 50% off and 85% right in sign). RPBE met it. Trends between faces are barely tested. No measured case had a halogen, a precursor or a large ligand, or was on Mo or a silicide.", "A random 162 steps were searched again on PET-MAD alone, about three times as hard and from another seed. In rev-vdW-DF2 its top was over 0.1 eV lower (about 14% of a typical barrier) in 24, and that much higher in 11. Only 10 of the lower ones were converged saddles that lead to the products, and those were at most 0.5 eV lower.", "As a test of the program alone, VASP made r²SCAN+rVV10 single points on the same structures for 1099 steps of smaller fragments without spin. Its barriers differed from our DFT code's by a mean 0.004 eV (0.6% of their mean size), and by at most 0.03."], "outcome": "On the lowest proposed path DFT couldn't converge this step's saddle, so the barrier is only an estimate, which may be too high or too low. The top is no stationary point: DFT relaxed it with its reacting coordinates held where PET-MAD's path was highest, and with springs on any other bond within the adsorbate that was about to part. ", "reaction_energy_eV": {"rev-vdW-DF2": 0.45, "r²SCAN+rVV10": 0.41, "optB88-vdW": 0.43, "RPBE": 0.33, "range": "0.12 eV, 30% of their mean size (0.04 eV without RPBE)", "signs": "agree"}, "in_rev-vdW-DF2": {"apart": {"cyclo[C(CH2)CHCHCHCH]*": "C to 1 Si (×2)", "cyclo[C(CH2)CCHCHCH]*": "C to 1 Si; C to 1 Pt and 1 Si", "H*": "H to 1 Si"}, "at_the_top": {"bonds_to_the_slab_Å": {"C1–Si(s)": [1.93], "C5–Si(s)": [1.86], "H6–Pt(s)": [1.75]}, "own_bonds_Å": {"C1–C4": 1.49, "C4–C5": 1.51, "C5–C7": 1.44, "C7–C9": 1.39, "C4–C11": 1.38, "C9–C11": 1.43}, "bader_charge_e": -1.32, "bader_charges_e": {"C1": -0.61, "C4": -0.04, "C5": -0.81, "C7": -0.04, "C9": -0.03, "C11": -0.04}, "work_function_eV": {"clean": 5.07, "with_it": 4.93}, "d_band_centre_of_the_bonded_atoms_when_clean_eV": -3.28, "largest_move_of_a_slab_atom_Å": 0.12, "wavenumbers_cm-1": "755i 49 101 155 210 239 303 340 535 567 613 640 712 717 724 788 795 879 940 1013 1051 1069 1109 1153 1154 1191 1238 1359 1372 1390 1493 2910 2973 3110 3122 3137", "structure_Å": "C1 0.00 0.00 1.80; H2 0.49 0.76 2.42; H3 -1.09 0.19 1.84; C4 0.37 -1.37 2.27; C5 0.10 -2.70 1.62; H6 1.20 -2.28 0.54; C7 0.67 -3.70 2.49; H8 0.65 -4.77 2.29; C9 1.27 -3.05 3.55; H10 1.80 -3.54 4.37; C11 1.11 -1.64 3.41; H12 1.48 -0.88 4.10; Si(s) 0.47 0.28 -0.05; Si(s) -0.77 -2.99 0.01; Pt(s) 1.29 -1.80 -1.13"}}, "notes": ["No barrier was sought between the gas and its adsorbed state."], "run_times": ["a search for a fragment's poses with the learned potential PET-MAD (108 atoms): 910 s on 16 vCPUs (Intel Xeon).", "a search for a step's saddles with the learned potential PET-MAD (108 atoms): 1,091 s on 16 vCPUs (Intel Xeon).", "rev-vdW-DF2 search for a saddle and its ends in our DFT code, with the learned potential PET-MAD choosing the steps, 2 runs (108 atoms): 2,375 to 3,403 s each on 16 vCPUs (AMD EPYC, Intel Xeon).", "rev-vdW-DF2 relaxation of a slab in our DFT code (96 atoms): 43 s on 16 vCPUs (AMD EPYC).", "rev-vdW-DF2 single point on a slab in our DFT code, with a search for lower electronic states, 3 runs (96 to 108 atoms): 25 to 341 s each on 16 vCPUs (AMD EPYC).", "r²SCAN+rVV10 single point on a slab in our DFT code, with a search for lower electronic states, 2 runs (96 to 108 atoms): 137 to 152 s each on 16 vCPUs (AMD EPYC).", "optB88-vdW single point on a slab in our DFT code, with a search for lower electronic states, 2 runs (96 to 108 atoms): 42 to 43 s each on 16 vCPUs (AMD EPYC).", "RPBE single point on a slab in our DFT code, with a search for lower electronic states, 2 runs (96 to 108 atoms): 25 to 40 s each on 16 vCPUs (AMD EPYC).", "searches for saddles and their ends with a learned potential, and not DFT (108 atoms): 40 s on one shared H100.", "rev-vdW-DF2 force constants of an adsorbate by finite differences in our DFT code, 2 runs (108 atoms): 770 to 2,377 s each on 16 vCPUs (AMD EPYC, Intel Xeon)."]}